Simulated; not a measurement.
{"formula": "VF4", "space_group": "P2_1/c", "property": "electronic permittivity and Born charges", "method": {"name": "HSE06 perturbation theory, with the ions held, on the structure from r²SCAN+U+rVV10 (U = 1 eV on V), in its magnetic order", "program": "dft", "known_error": "In our tests of HSE06 on 15 magnetic insulators, beside four in which it gave no value or didn't finish, the electronic permittivity was typically 6% from the measured one, and no crystal's mean error was much over 10%, except in two compounds of Eu, whose values were 20 and 51% too high, but no tested crystal was made of layers or chains."}, "notes": ["The indices and the reflectance, at normal incidence, hold well below the gap and above the vibrations, and the polarisability is by Clausius and Mossotti's relation. A single permittivity is a mean over directions, and the single index and the reflectance follow from the mean electronic permittivity. The principal indices are listed lowest first, and the birefringence is their spread.", "Tensors have x along a and y in the plane of a and b, and a Born tensor is that of the atom at its site's listed position, with a row for each direction of the field. An element's sites are numbered in the structure's order.", "The structure's stability wasn't tested in HSE06.", "The remaining notes are on the crystal's structure and ground state.", "In our tests on five chlorides and bromides, the gap in r²SCAN with a U was up to 1.5 eV too narrow. We have tested no fluoride, whose gap may be several eV too narrow.", "r²SCAN+U+rVV10 can choose the wrong magnetic order, or give one to a crystal that really has none.", "A U can give moments to a compound with one d electron that really has none, as it does the metal SrVO₃, and VO₂, whose ions really pair."], "structure": {"cell": {"a": 5.205, "b": 4.931, "c": 5.333, "beta": 118.09}, "sites": [["V", "2a", 0, 0, 0], ["F", "4e", 0.1056, 0.1878, 0.3516], ["F", "4e", 0.3503, 0.6253, 0.6355]], "relaxed_in": "r²SCAN+U+rVV10 (U = 1 eV on V)", "starting_structure": "a measured one from the Crystallography Open Database"}, "values": {"electronic_permittivity": 2.6, "refractive_index": 1.61, "principal_refractive_indices": [1.597, 1.607, 1.63], "birefringence": 0.033, "reflectance_below_the_gap": 0.055, "electronic_polarisability_Å3_per_formula_unit": 5.01, "electronic_permittivity_tensor": [[2.66, 0, -0.01], [0, 2.58, 0], [-0.01, 0, 2.55]], "born_charges_e": [{"site": "V", "mean": 4.54, "tensor": [[4.51, -0.17, -0.22], [-0.15, 4.62, 0.36], [-0.21, -0.56, 4.48]]}, {"site": "F1", "mean": -1.28, "tensor": [[-0.75, 0.54, 0.5], [0.55, -1.58, -0.95], [0.5, -0.96, -1.5]]}, {"site": "F2", "mean": -0.99, "tensor": [[-1.5, -0.38, -0.39], [-0.39, -0.73, -0.12], [-0.39, -0.2, -0.73]]}]}, "ground_state": {"method": "r²SCAN+U+rVV10", "program": "dft", "energy_above_hull_meV_per_atom": 0, "magnetic_order": "antiferromagnetic"}, "notes_on_the_results": {"notes": ["Light that passes straight through the layers has indices of 1.605 and 1.607, which differ by 0.002.", "The remaining notes are on the crystal's structure and ground state.", "Its volume ends 6% smaller than in the measured structure from which it began. The calculation leaves out thermal and zero-point expansion."]}, "run_times": {"this_property": ["HSE06 single point (10 atoms, 32 k-points, spin-polarised): 66 s on 16 vCPUs (Intel Xeon).", "HSE06 DFPT permittivity and Born charges with their ground state (10 atoms, 32 k-points, spin-polarised): 4.7 min on 16 vCPUs (AMD EPYC).", "Together these used 92 vCPU-minutes."]}}